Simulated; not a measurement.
{"formula": "Sc7Te", "space_group": "Cmcm", "property": "surface energy and work function", "of": {"face": "(0 0 1)", "termination": "half a plane of ScTe, with Sc at 1.97 Å beneath it as cut"}, "method": {"name": "r²SCAN on a slab", "program": "dft", "known_error": "In our r²SCAN tests on four faces of Fe and Ni, work functions were 0.25 to 1.0 eV too low, and Fe's mean surface energy matched measurement; other magnets' are untested."}, "notes": ["The slab was started in the crystal's magnetic order, and no other was tried at the face.", "The surface stress is rough: in our test on one face of a metal, it went from 0.8 to 1.9 N/m with the mesh and the thickness.", "The cut leaves half of one plane on each side, and a face that ends in a whole plane can have very different values.", "The cut breaks 19.2 Sc–Sc (3.36 to 3.40 Å) and 19.2 Sc–Te (2.94 to 3.34 Å) bonds per nm², for the two new faces together.", "The slab is bare and stoichiometric. A learned potential (PET-OMat) chose its cut and starting positions, from which r²SCAN relaxed it. A reconstruction may have been missed, and no other thickness was tried.", "The values leave out spin–orbit coupling."], "caution": "The crystal's structure or ground state is in some doubt; see the notes after the results.", "values": {"surface_energy_J_per_m2": 1.1, "work_function_eV": 3.57, "tensile_surface_stress_averaged_over_directions_N_per_m": -0.2, "outer_atoms_move_out_from_slab_middle_A": {"Sc": -0.45, "Te": 0.03}}, "structure": {"cell": {"a": 3.613, "b": 11.558, "c": 18.695}, "sites": [["Sc", "4c", 0, 0.0636, 0.25], ["Sc", "8f", 0, 0.1436, 0.0137], ["Sc", "8f", 0, 0.2539, 0.6447], ["Sc", "8f", 0, 0.4812, 0.1076], ["Te", "4c", 0, 0.3526, 0.25]], "relaxed_in": "r²SCAN", "starting_structure": "a guess, made by putting other elements into another crystal's structure, and relaxing or resizing it with learned potentials", "slab": {"atoms": 32, "thickness_A": 18.7, "surface_cell": {"a": 3.61, "b": 11.56, "gamma": 90.0}}}, "ground_state": {"method": "r²SCAN", "program": "dft", "energy_above_hull_meV_per_atom": 22, "magnetic_order": "antiferromagnetic", "kind_of_order_is_decided_in_this_method": false}, "notes_on_the_results": {"notes": ["Another cut of this face gives 1.04 J/m², as the mean of its two sides.", "The remaining notes are on the crystal's structure and ground state.", "The magnetic order is undecided, since the lowest states are too close to rank with confidence. DFT often gives a metal weak moments that the real one lacks, so this one's may not be real."]}, "run_times": {"this_property": ["The learned potential PET-OMat, first guess at the structure, which DFT may not use (32 atoms): 10 s on 4 vCPUs (AMD EPYC).", "The learned potential PET-OMat, screening and relaxations of candidate slabs, 4 runs: from 8 s (at most 120 atoms) to 3.1 min (at most 96 atoms, 7 faces) on 16 vCPUs, summing to 5.3 min.", "r²SCAN relaxation in a fixed cell, 5 runs (spin-polarised, cell with vacuum): from 2.8 min (32 atoms, 20 k-points, 5 steps) to 8.8 min (64 atoms, 10 k-points, 13 steps) on 16 vCPUs (AMD EPYC), summing to 25 min.", "r²SCAN single point, 8 runs (spin-polarised): from 2.5 min (32 atoms, 45 k-points, cell with vacuum) to 12 min (64 atoms, 30 k-points, cell with vacuum) on 16 vCPUs (AMD EPYC), summing to 40 min.", "Together these used 19 vCPU-hours.", "These runs were for 5 cuts of its faces together."]}}